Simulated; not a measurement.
{"formula": "Hf2CoIr2CuGa2", "space_group": "P-4m2", "property": "magnetocrystalline anisotropy and orbital moments", "method": {"name": "r²SCAN with spin–orbit coupling, in the projected form, by second variation, summed by tetrahedra", "program": "dft", "known_error": "On 20 ferromagnetic metals in our tests, given their measured structures and orders, it had the measured easy direction for 16 and the anisotropy constant within a factor of two for 10, but another order can reverse its sign. r²SCAN has no unique form for spins that can tilt. On 60 random magnets with small cells, in the DFT code but with smearing, older PAW data and coarser k-meshes, the spin–orbit part in its multicollinear form, which we trust less, differed from the projected form's by a median of 21%, and had the other sign for 6. In the projected form, second variation came within 10% of self-consistent runs for 56 of the 58 of those that had both."}, "notes": ["In the calculated order, spins are opposed in all of the Co–Co pairs at 4.40 Å and in none at 6.22 Å. The real crystal's pattern can be another.", "With so heavy an element, second variation can be a third off a self-consistent result.", "The anisotropy is for 0 K, and includes the dipolar energy. We haven't tested the orbital moments against measurements.", "An element's sites are numbered as they come in the structure.", "The remaining notes are on the crystal's structure and ground state.", "r²SCAN puts the magnetic metals Cr, Fe and Co too low in energy beside many of their compounds, so one that has been made can seem unstable, most of all where that element is among its competing phases.", "r²SCAN can give a metal moments that are too large, or that the real one lacks, and can choose the wrong order."], "values": {"anisotropy_constant_MJ_per_m3": 0.75, "anisotropy_energy_meV_per_magnetic_atom": 0.56, "easy_axis": "c", "direction_is_clear_of_the_k_point_error": true, "orbital_moments_μB": {"spins along c": {"Co": 0.05, "Ir2": 0.011}, "spins along a": {"Co": 0.051, "Ir2": 0.023}}}, "structure": {"cell": {"a": 4.396, "c": 6.245}, "sites": [["Hf", "2g", 0, 0.5, 0.2478], ["Co", "1a", 0, 0, 0], ["Ir", "1b", 0.5, 0.5, 0], ["Ir", "1d", 0, 0, 0.5], ["Cu", "1c", 0.5, 0.5, 0.5], ["Ga", "2g", 0, 0.5, 0.7531]], "relaxed_in": "r²SCAN", "starting_structure": "a calculated one from the Open Quantum Materials Database"}, "ground_state": {"method": "r²SCAN", "program": "dft", "energy_above_hull_meV_per_atom": 61, "magnetic_order": "antiferromagnetic"}, "notes_on_the_results": {"notes": ["Spin–orbit coupling is added to the collinear state by second variation. In r²SCAN the spin moments within atomic spheres are Co ±1.58, Ir2 ±0.11 μB.", "The easy axis is c. Spins at right angles to it, along a, cost 0.56 meV per magnetic atom more, so K = 0.75 MJ/m³, to within about 0.07 from the k-points and how they are summed.", "In meV per magnetic atom, the energy along a less that along c is made of +0.58 from spin–orbit coupling in second variation with smearing, −0.02 from removing the smearing and +0.00 from the dipolar fields between the atoms (without a sample's shape). Half the change in each element's spin–orbit energy is Hf +0.33, Co +0.03, Ir +0.21, Cu −0.02, Ga −0.02. That splits what two elements cause together equally between them, and would add up to the first part if second order were exact.", "Orbital moments are means over a site's atoms, projected on orthogonalised (Löwdin) atomic orbitals, in second variation, and positive where parallel to the atom's spin.", "The dipolar part is summed over the spin density of the run without spin–orbit coupling. It leaves out each atom's field on itself, taking an atom to be all the points that lie nearest to it.", "In its projected form, r²SCAN sees the spin density only along the direction that is being tested, so a tilt of the spins away from that direction has no exchange field.", "The finest k-mesh has 5,832 points. The directions' energies are summed on it by tetrahedra, which have no smearing but converge more slowly with the k-mesh. The density, the spin and orbital moments and the elements' shares have a Gaussian smearing of 0.1 eV. The PAW data and the cutoff, of 627 eV, are the defaults of the DFT code."]}, "run_times": {"this_property": ["r²SCAN single point (16 atoms, 216 k-points, spin-polarised): 71 s on 8 vCPUs (Intel Xeon).", "NumPy and SciPy, dipolar sum over the spin density: 8 s on 8 vCPUs (Intel Xeon).", "r²SCAN single point with force-theorem magnetic anisotropy, continued from the converged state, 2 runs (16 atoms, 216 k-points, spin-polarised): 12 min (1,728-point k-mesh for the non-self-consistent bands) and 32 min (5,832-point k-mesh for the non-self-consistent bands) on 8 vCPUs (Intel Xeon).", "Together these used 6.0 vCPU-hours."]}}